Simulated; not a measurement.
{"material": "amorphous Al₈₉Hf₁₁ oxide", "family": "amorphous high-κ oxides", "design": {"base": "Al", "second": "Hf", "second_percent": 11, "third": null, "third_percent": 0, "fourth": null, "fourth_percent": 0, "nitrogen": 0}, "nominal_atomic_percent": {"Al": 34.83, "Hf": 4.31, "O": 60.86}, "method": "One cell of this glass, which learned potentials quenched from the melt and DFT then relaxed. One cell's values scatter about the glass's. Springs kept the hot anions from pairing. So fast a quench leaves more disorder than a real glass has, and the composition may really crystallise or unmix. VASP then calculated the cells in r²SCAN+rVV10 at one k-point, without spin. A cell counts as relaxed if no force is over 0.15 eV/Å. A learned potential proposes how the ions follow a strain or a field, and directions in which it slides are pinned. That can leave one cell's modulus a fifth too high. The moduli are Voigt's averages, an upper bound. Neighbours are counted within 1.32 times the cation's usual distance to its three nearest anions, and their means are over the cations. The mean bond length averages each kind of bond's median. The formation energy is from the elements' crystals and molecules, whose runs had their own cutoff and k-meshes, with no correction. The electrons' responses are plain r²SCAN's. The spectrum is of independent electrons on a finer mesh, with the empty bands raised by HSE06's shift. Tauc's line is fitted where α is 30,000 to 200,000 per cm, and no gap is given where it ends well below the cells' lowest transitions. The index is at 633 nm, from ε∞ in a finite field, with that spectrum's dispersion.", "check_against_measurements": {"summary": "Against measurements on dense films and bulk glasses of oxides and oxynitrides, this method's mean error, and its root-mean-square error in a change, were: density 1% low and 5% (45 cases); Young's modulus 18% low and 21% (29 cases); index 1% high and 3% (34 cases); dielectric constant κ 3% low and 37% (76 cases); Tauc gap 13% low and 23% (31 cases, and 1 with no value). Over amorphous materials of all sorts, they were 1% high and 2% for 50 bond lengths, and 1% high and 13% for 53 coordination numbers. No formation energy or thermal conductivity was compared.", "properties": {"density": {"bar": "met", "least_change_taken_as_resolved": "12%"}, "Young's modulus": {"bar": "missed, with an error in a change of 21% (23% among films), against a bar of 11% and 64% for predicting no change", "least_change_taken_as_resolved": "26%"}, "refractive index": {"bar": "missed, with an error in a change of 4.1% among films, against a bar of 3.5% and 19% for predicting no change", "least_change_taken_as_resolved": "7%"}, "dielectric constant κ": {"bar": "missed, with an error in a change of 37% (45% among films), against a bar of 15% and 90% for predicting no change", "least_change_taken_as_resolved": "57%"}, "Tauc gap": {"bar": "missed, with an error in a change of 23%, against a bar of 9% and 39% for predicting no change", "least_change_taken_as_resolved": "26%"}, "mean bond length": {"bar": "missed, with an error in a change of 2.7% among films, against a bar of 2% and 22% for predicting no change", "least_change_taken_as_resolved": "4%"}, "mean coordination number": {"bar": "missed, with an error in a change of 13% (15% among films), against a bar of 10% and 69% for predicting no change", "least_change_taken_as_resolved": "17%"}}}, "atoms_in_the_cell": {"Al": 34, "Hf": 4, "O": 59}, "density_g_per_cm3": 3.885, "youngs_modulus_gpa": 121.553, "mean_coordination": 4.579, "mean_bond_length_angstrom": 1.84, "formation_energy_ev_per_atom": -3.277, "static_dielectric_constant": 9.157, "refractive_index": 1.707, "tauc_gap_ev": 5.959, "bulk_modulus_gpa": 98.104, "shear_modulus_gpa": 46.986, "electronic_dielectric_constant": 2.864, "hse06_gap_between_levels_at_gamma_ev": 5.121, "failures": [], "structure_from_the_learned_potential": {"cubic_cell_side_angstrom": 10.33, "positions_angstrom": {"Al": [[7.974, 6.9, 7.847], [5.445, 9.618, 3.38], [9.343, 0.097, 1.099], [8.241, 3.482, 5.618], [0.053, 6.847, 9.644], [10.263, 2.436, 3.471], [1.14, 1.873, 0.986], [6.655, 0.663, 9.731], [8.026, 0.831, 3.773], [1.643, 4.574, 3.843], [1.663, 9.421, 9.847], [7.766, 8.476, 0.16], [3.741, 2.977, 7.098], [7.039, 0.949, 6.828], [5.58, 1.611, 2.257], [9.645, 4.578, 1.347], [7.063, 5.322, 0.799], [2.035, 6.297, 0.982], [9.914, 0.423, 7.822], [5.136, 7.908, 0.56], [7.187, 5.777, 3.687], [4.061, 6.777, 2.833], [4.277, 5.697, 9.625], [0.35, 6.571, 6.557], [9.295, 8.24, 3.155], [4.533, 7.803, 5.673], [1.762, 3.669, 9.473], [0.718, 2.783, 6.582], [4.937, 4.036, 4.083], [5.325, 8.83, 8.244], [5.525, 3.315, 9.362], [3.817, 1.186, 9.857], [5.881, 4.949, 6.728], [1.663, 7.418, 4.437]], "Hf": [[8.564, 3.532, 8.532], [2.783, 1.546, 4.201], [2.159, 9.883, 6.545], [7.736, 8.739, 5.591]], "O": [[2.007, 3.388, 7.705], [0.372, 3.35, 0.306], [4.011, 8.951, 6.949], [9.782, 1.997, 8.575], [5.289, 1.441, 0.505], [3.888, 6.658, 0.991], [2.371, 5.884, 2.72], [4.895, 8.394, 2.269], [8.002, 7.308, 3.944], [0.599, 7.872, 3.198], [7.176, 4.768, 5.142], [8.009, 5.07, 2.277], [4.339, 0.718, 3.183], [8.792, 2.308, 4.475], [6.86, 0.505, 5.165], [9.621, 3.862, 6.663], [5.539, 4.616, 0.23], [9.216, 1.362, 2.297], [7.065, 2.452, 9.426], [7.355, 5.242, 7.833], [2.545, 2.257, 0.021], [5.097, 6.346, 6.229], [8.467, 10.2, 7.037], [6.001, 0.266, 8.09], [8.925, 9.66, 4.174], [0.641, 1.02, 6.531], [1.499, 7.751, 10.247], [0.311, 5.943, 8.19], [8.88, 8.772, 1.534], [8.278, 0.006, 10.044], [0.684, 0.221, 0.527], [4.771, 4.547, 8.222], [3.239, 1.502, 6.19], [8.77, 7.551, 9.327], [1.414, 1.734, 2.679], [6.752, 0.294, 2.585], [6.769, 8.121, 7.409], [6.095, 9.236, 10.11], [3.415, 7.54, 4.339], [4.873, 3.671, 5.867], [5.821, 8.632, 4.788], [0.242, 5.961, 0.831], [8.456, 4.648, 10.242], [2.174, 10.042, 4.615], [2.597, 5.116, 9.958], [9.007, 7.246, 6.449], [0.85, 9.615, 8.312], [1.322, 8.035, 6.124], [3.327, 9.898, 9.685], [1.119, 2.951, 4.849], [5.939, 3.03, 3.081], [6.762, 7.047, 0.723], [3.244, 3.639, 3.769], [4.76, 7.349, 9.159], [5.387, 5.683, 3.38], [1.132, 5.769, 5.121], [0.144, 4.09, 2.856], [7.352, 2.676, 6.928], [4.388, 2.2, 8.567]]}}, "structure_relaxed_by_dft": {"cubic_cell_side_angstrom": 10.325, "positions_angstrom": {"Al": [[7.978, 6.9, 7.839], [5.43, 9.619, 3.37], [9.33, 0.101, 1.101], [8.236, 3.484, 5.616], [0.045, 6.833, 9.649], [10.254, 2.431, 3.471], [1.131, 1.873, 0.979], [6.652, 0.67, 9.72], [8.016, 0.837, 3.772], [1.65, 4.563, 3.836], [1.653, 9.413, 9.844], [7.76, 8.476, 0.162], [3.744, 2.974, 7.092], [7.026, 0.96, 6.823], [5.581, 1.616, 2.25], [9.635, 4.577, 1.356], [7.058, 5.327, 0.809], [2.035, 6.284, 0.98], [9.912, 0.427, 7.811], [5.13, 7.905, 0.559], [7.18, 5.779, 3.692], [4.053, 6.769, 2.827], [4.273, 5.698, 9.621], [0.347, 6.541, 6.556], [9.285, 8.239, 3.159], [4.531, 7.8, 5.664], [1.75, 3.668, 9.46], [0.716, 2.777, 6.582], [4.938, 4.027, 4.079], [5.329, 8.827, 8.241], [5.532, 3.327, 9.349], [3.816, 1.194, 9.845], [5.881, 4.948, 6.724], [1.665, 7.411, 4.451]], "Hf": [[8.575, 3.548, 8.53], [2.77, 1.529, 4.199], [2.163, 9.868, 6.555], [7.725, 8.742, 5.589]], "O": [[2.013, 3.382, 7.694], [0.367, 3.356, 0.311], [4.016, 8.94, 6.947], [9.803, 2.011, 8.553], [5.289, 1.439, 0.501], [3.886, 6.646, 0.985], [2.376, 5.87, 2.715], [4.872, 8.394, 2.264], [7.988, 7.313, 3.949], [0.592, 7.856, 3.219], [7.174, 4.772, 5.145], [8.009, 5.075, 2.286], [4.332, 0.726, 3.168], [8.79, 2.303, 4.483], [6.852, 0.509, 5.16], [9.62, 3.865, 6.649], [5.54, 4.621, 0.229], [9.199, 1.375, 2.291], [7.071, 2.457, 9.418], [7.355, 5.242, 7.827], [2.533, 2.255, 0.008], [5.114, 6.345, 6.203], [8.461, 10.212, 7.026], [5.997, 0.267, 8.081], [8.922, 9.664, 4.173], [0.65, 1.012, 6.52], [1.494, 7.742, 10.241], [0.278, 5.911, 8.197], [8.874, 8.77, 1.536], [8.27, 0.007, 10.04], [0.676, 0.217, 0.526], [4.773, 4.555, 8.213], [3.247, 1.491, 6.192], [8.763, 7.549, 9.323], [1.407, 1.719, 2.673], [6.744, 0.293, 2.581], [6.771, 8.121, 7.402], [6.093, 9.231, 10.1], [3.414, 7.527, 4.337], [4.875, 3.667, 5.863], [5.809, 8.642, 4.78], [0.242, 5.955, 0.839], [8.447, 4.655, 10.244], [2.178, 10.013, 4.62], [2.593, 5.11, 9.949], [9.012, 7.246, 6.442], [0.845, 9.608, 8.308], [1.334, 8.006, 6.145], [3.313, 9.902, 9.671], [1.123, 2.935, 4.847], [5.956, 3.023, 3.091], [6.756, 7.051, 0.734], [3.247, 3.624, 3.766], [4.754, 7.349, 9.152], [5.384, 5.676, 3.372], [1.143, 5.751, 5.121], [0.146, 4.088, 2.861], [7.352, 2.685, 6.93], [4.396, 2.208, 8.562]]}}, "run_times": ["melt and quench on the learned potential PET-MAD-S 1.6 (with VASP's single points, to correct its pressure), 6 runs (97 to 102 atoms): 5,951 to 10,733 s each on 4 vCPUs (AMD EPYC).", "r²SCAN+rVV10 relaxation in VASP, 6 runs (97 to 102 atoms): 256 to 595 s each on 16 vCPUs (AMD EPYC).", "r²SCAN response to a field in VASP, 4 runs (97 to 102 atoms): 746 to 1,479 s each on 16 vCPUs (AMD EPYC).", "r²SCAN+rVV10 force constants in VASP, 4 runs (97 to 102 atoms): 405 to 513 s each on 16 vCPUs (AMD EPYC, Intel Xeon).", "r²SCAN+rVV10 elastic constants in VASP, 6 runs (97 to 102 atoms): 623 to 1,101 s each on 16 vCPUs (AMD EPYC, Intel Xeon).", "HSE06 levels in VASP, 4 runs (97 to 102 atoms): 127 to 279 s each on 16 vCPUs (AMD EPYC, Intel Xeon).", "r²SCAN optical spectrum in VASP, 4 runs (97 to 102 atoms): 351 to 728 s each on 16 vCPUs (AMD EPYC, Intel Xeon)."]}